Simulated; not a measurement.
{"formula": "Ba3Sr6Zn", "space_group": "P-3m1", "property": "orbital make-up of the electronic states", "method": {"name": "r²SCAN, with Löwdin's projections of the states", "program": "our DFT code", "known_error": "In our tests on 61 crystals, our DFT code and VASP agreed within 0.05 eV on a centre and 1 point on a share nine times in ten, but another choice of orbitals often changes a share by 10 to 60% of itself, and typically moves a centre by 0.1 eV, or by 0.3 for an early metal's d and 0.7 for a metal's p."}, "notes": ["Our DFT code projects the states on free atoms' orbitals, made orthogonal by Löwdin's method, and our own script averages over energy, so counts and shares are approximate.", "A shell's centre is the mean energy of the middle 80% of its filled states, over all its element's atoms, and its marks are the means around their 10% and 90% points. Its count includes its share of the bonds, so a formally empty shell has one too.", "In our tests against measurement (in arXiv:1505.05245 and arXiv:2007.11150), r²SCAN put the d states of Zn and Cd 1.6 to 3.2 eV too high.", "Energies are from the Fermi level, and states are counted down to −17 eV. A shell may have gaps between its marks, so its centre is a mean and needn't be a level. Weight in a distant band can pull a mark far out, and the centre too.", "Densities of states are of both spins, and are converged to about 5%, except beside narrow peaks and in dips. Those at the Fermi level are averaged over about 0.1 eV, so beside a steep edge they take in its tail.", "The rest of the states lies in shells that aren't named, such as most elements' outer s, or in no orbital, as between the atoms. Most metals' empty p shells aren't projected on, so their neighbours' counts and shares take in part of that weight.", "The empty d shells of Ba and Sr are projected on for the shares, and not for the counts.", "The d shells of Ba and Sr are wide enough to take in part of the neighbours' states, so their weight at the Fermi level can be too high.", "These states are calculated without spin–orbit coupling, which would split Ba 5p.", "The remaining notes are on the crystal's structure and ground state.", "r²SCAN can give a metal moments that are too large, or that the real one lacks, and can choose the wrong order."], "caution": "The crystal's structure or ground state is in some doubt; see the notes after the results.", "values": {"filled_shells": {"Ba 5p": {"electrons_per_atom": 6.0, "centre_eV": -14.66, "lower_mark_eV": -14.8, "upper_mark_eV": -14.5}, "Zn 3d": {"electrons_per_atom": 10.0, "centre_eV": -7.38, "lower_mark_eV": -7.4, "upper_mark_eV": -7.3}}, "states_at_the_fermi_level_per_eV_per_atom": 0.64, "mean_states_per_eV_per_atom_in_ranges_from_the_fermi_level": {"−1.5 to 0 eV": 0.91, "−0.3 to 0 eV": 1.1, "0 to 0.3 eV": 0.8, "0 to 1.5 eV": 1.45}, "shares_at_the_fermi_level_percent": {"Sr 4d": 44, "Ba 5d": 33, "the rest": 23}, "states_at_the_fermi_level_per_eV_per_atom_of_its_element": {"Ba 5d": 0.7, "Sr 4d": 0.47, "Zn 3d": 0.003}}, "structure": {"cell": {"a": 4.444, "c": 33.001}, "sites": [["Ba", "1a", 0, 0, 0], ["Ba", "2c", 0, 0, 0.3266], ["Sr", "2d", "1/3", "2/3", 0.1107], ["Sr", "2d", "1/3", "2/3", 0.441], ["Sr", "2d", "1/3", "2/3", 0.783], ["Zn", "1b", 0, 0, 0.5]], "relaxed_in": "r²SCAN", "starting_structure": "a calculated one from the Alexandria database"}, "ground_state": {"method": "r²SCAN", "program": "our DFT code", "energy_above_hull_meV_per_atom": 30, "magnetic_order": "antiferromagnetic", "kind_of_order_is_decided_in_this_method": false}, "notes_on_the_results": {"notes": ["Within 1.5 eV of the Fermi level the density of states, per eV and atom and averaged over about 0.1 eV, is highest (2.02) at the upper end of that range. Within 1.5 eV of the Fermi level it is lowest (0.59) at the lower end of that range.", "The remaining notes are on the crystal's structure and ground state.", "The magnetic order is undecided, since the lowest states are too close to rank with confidence."]}, "run_times": {"this_property": ["Our DFT code, r²SCAN single point with density of states, with its SCF unconverged, 2 runs (20 atoms, 243 k-points, 867-point k-mesh for the density of states, spin-polarised): 7.4 to 7.8 min each on 16 vCPUs (AMD EPYC).", "Our DFT code, r²SCAN single point with density of states, 2 runs (20 atoms, 243 k-points, 867-point k-mesh for the density of states, spin-polarised): 12 min each on 32 vCPUs (AMD EPYC).", "Together these used 17 vCPU-hours.", "Of these, the runs added for the analysis of the shells (methods run: r²SCAN) used 8.7 vCPU-hours.", "Of these, the runs added for the analysis of the Fermi level (methods run: r²SCAN) used 8.4 vCPU-hours.", "A calculation may also rest on runs that weren't added for it."]}}